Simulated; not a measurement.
{"series": "Core levels after adsorption of compounds of Ti on bare RuAl(110)", "what_changes": "the ligands", "about": "These values are gathered from the members' own records, and the series may have further members that aren't given here. A pair of members is compared in the methods that have both. The methods disagree on it if two put it in opposite orders, each by more than any stated margin, and it's otherwise too close to tell if one is within that margin. Signs are counted likewise. A percentage is null where the mean size is within the margin. Agreement between methods doesn't show that they're right.", "quantities": [{"quantity": "Ti 2p3/2 binding energy from the Fermi level, in eV", "methods_and_checks": ["Plane-wave PAW DFT in VASP 6.6.1, as the difference of total energies with and without a core hole, corrected on a surface for the hole's periodic images. Each functional takes the same structure, which r²SCAN+rVV10 in our DFT code relaxed, mostly from a learned potential's proposal. Each element's binding energies are tied to one measured line, so the functionals' agreement on their size shows little, and it's their changes between members that test them. The runs have a frozen core, and on our test molecules r²SCAN's 2p shifts of Al, Si, P and S were on average 6 to 7% larger than all-electron PySCF's, by up to 0.6 eV, and some metals' were off by as large a share or more. A small shift whose initial- and final-state parts nearly cancel can be off by a larger one. A member with unlike atoms of an element gives the sort that its note names. Unless the quantity names an element, that atom can be of another element from one member to the next, as the one that binds comes first. Outside metals each face has its own zero, its vacuum level, so a change of binding energy between faces includes that of their potentials, and spectra wouldn't show it as it stands. Members can differ in their site and coverage, and their own records have the known errors."], "members": [{"member": "TiF4", "note": "2p3/2 of Ti in TiF4, bonded to 4 F, and to Ru of the surface; its own record has a doubt; its sort is unchecked against measurements. The runs have no spin, and for such a Ti cases with and without spin compare poorly.", "RPBE": 455.53, "PBEsol": 455.5}, {"member": "TiCl4", "note": "2p3/2 of Ti in TiCl4, bonded to 4 Cl, and to Ru of the surface; its own record has a doubt; its sort is unchecked against measurements. The runs have no spin, and for such a Ti cases with and without spin compare poorly.", "RPBE": 454.67}, {"member": "TiBr4", "note": "2p3/2 of Ti in TiBr4, bonded to 4 Br, and to Ru of the surface; its own record has a doubt; its sort is unchecked against measurements. The runs have no spin, and for such a Ti cases with and without spin compare poorly.", "RPBE": 454.58, "PBEsol": 454.56}, {"member": "TiI4", "note": "The runs have no spin, and for such a Ti cases with and without spin compare poorly.", "RPBE": 454.35, "PBEsol": 454.34}, {"member": "Ti(OMe)4", "note": "2p3/2 of Ti in Ti(OMe)4, bonded to 4 O, and to Ru of the surface; its own record has a doubt; its sort is unchecked against measurements. The runs have no spin, and for such a Ti cases with and without spin compare poorly.", "PBEsol": 455.07}, {"member": "Ti(NMe2)4", "note": "2p3/2 of Ti in Ti(NMe2)4, bonded to 4 N, and to Al of the surface; its own record has a doubt; its sort is unchecked against measurements. The runs have no spin, and for such a Ti cases with and without spin compare poorly.", "RPBE": 455.06, "PBEsol": 454.98}]}, {"quantity": "shift of the named atom's line from the free molecule's, in eV", "methods_and_checks": ["Plane-wave PAW DFT in VASP 6.6.1, as the difference of total energies with and without a core hole, corrected on a surface for the hole's periodic images. Each functional takes the same structure, which r²SCAN+rVV10 in our DFT code relaxed, mostly from a learned potential's proposal. Each element's binding energies are tied to one measured line, so the functionals' agreement on their size shows little, and it's their changes between members that test them. The runs have a frozen core, and on our test molecules r²SCAN's 2p shifts of Al, Si, P and S were on average 6 to 7% larger than all-electron PySCF's, by up to 0.6 eV, and some metals' were off by as large a share or more. A small shift whose initial- and final-state parts nearly cancel can be off by a larger one. A member with unlike atoms of an element gives the sort that its note names. Unless the quantity names an element, that atom can be of another element from one member to the next, as the one that binds comes first. Outside metals each face has its own zero, its vacuum level, so a change of binding energy between faces includes that of their potentials, and spectra wouldn't show it as it stands. Members can differ in their site and coverage, and their own records have the known errors."], "members": [{"member": "TiF4", "note": "2p3/2 of Ti in TiF4, bonded to 4 F, and to Ru of the surface; counted from free TiF4's Ti bonded to 4 F; its own record has a doubt; its sort is unchecked against measurements. The runs have no spin, and for such a Ti cases with and without spin compare poorly.", "RPBE": -6.8, "PBEsol": -6.64}, {"member": "TiCl4", "note": "2p3/2 of Ti in TiCl4, bonded to 4 Cl, and to Ru of the surface; counted from free TiCl4's Ti bonded to 4 Cl; its own record has a doubt; its sort is unchecked against measurements. The runs have no spin, and for such a Ti cases with and without spin compare poorly.", "RPBE": -5.35, "PBEsol": -5.11}, {"member": "TiBr4", "note": "2p3/2 of Ti in TiBr4, bonded to 4 Br, and to Ru of the surface; counted from free TiBr4's Ti bonded to 4 Br; its own record has a doubt; its sort is unchecked against measurements. The runs have no spin, and for such a Ti cases with and without spin compare poorly.", "RPBE": -4.58, "PBEsol": -4.4}, {"member": "TiI4", "note": "The runs have no spin, and for such a Ti cases with and without spin compare poorly.", "RPBE": -3.85, "PBEsol": -3.68}, {"member": "Ti(OMe)4", "note": "2p3/2 of Ti in Ti(OMe)4, bonded to 4 O, and to Ru of the surface; counted from free Ti(OMe)4's Ti bonded to 4 O; its own record has a doubt; its sort is unchecked against measurements. The runs have no spin, and for such a Ti cases with and without spin compare poorly.", "RPBE": -2.67, "PBEsol": -2.44}, {"member": "Ti(NMe2)4", "note": "2p3/2 of Ti in Ti(NMe2)4, bonded to 4 N, and to Al of the surface; counted from free Ti(NMe2)4's Ti bonded to 4 N; its own record has a doubt; its sort is unchecked against measurements. The runs have no spin, and for such a Ti cases with and without spin compare poorly.", "RPBE": -0.76, "PBEsol": -0.52}]}, {"quantity": "shift from the substrate's own line, of a surface atom that the species has changed, in eV", "methods_and_checks": ["Plane-wave PAW DFT in VASP 6.6.1, as the difference of total energies with and without a core hole, corrected on a surface for the hole's periodic images. Each functional takes the same structure, which r²SCAN+rVV10 in our DFT code relaxed, mostly from a learned potential's proposal. Each element's binding energies are tied to one measured line, so the functionals' agreement on their size shows little, and it's their changes between members that test them. The runs have a frozen core, and on our test molecules r²SCAN's 2p shifts of Al, Si, P and S were on average 6 to 7% larger than all-electron PySCF's, by up to 0.6 eV, and some metals' were off by as large a share or more. A small shift whose initial- and final-state parts nearly cancel can be off by a larger one. A member with unlike atoms of an element gives the sort that its note names. Unless the quantity names an element, that atom can be of another element from one member to the next, as the one that binds comes first. Outside metals each face has its own zero, its vacuum level, so a change of binding energy between faces includes that of their potentials, and spectra wouldn't show it as it stands. Members can differ in their site and coverage, and their own records have the known errors."], "members": [{"member": "TiF4", "note": "3d5/2 of surface Ru bonded to 6 Al and 4 Ru, and to F of the species; its sort is unchecked against measurements", "r²SCAN": 0.03, "RPBE": 0.02, "PBEsol": 0.04}, {"member": "TiCl4", "note": "3d5/2 of surface Ru bonded to 6 Al and 4 Ru, and to Ti of the species; its own record has a doubt; its sort is unchecked against measurements", "r²SCAN": 0.45, "RPBE": 0.44, "PBEsol": 0.42}, {"member": "TiBr4", "note": "3d5/2 of surface Ru bonded to 6 Al and 4 Ru, and to Ti of the species; its own record has a doubt; its sort is unchecked against measurements", "r²SCAN": 0.5, "RPBE": 0.48, "PBEsol": 0.46}, {"member": "TiI4", "note": "3d5/2 of surface Ru bonded to 6 Al and 4 Ru, and to Ti and I of the species; its own record has a doubt; its sort is unchecked against measurements", "r²SCAN": 0.33, "RPBE": 0.33, "PBEsol": 0.34}, {"member": "Ti(OMe)4", "note": "3d5/2 of surface Ru bonded to 6 Al and 4 Ru, and to O of the species; its sort is unchecked against measurements", "r²SCAN": 0.18, "RPBE": 0.16, "PBEsol": 0.18}, {"member": "Ti(NMe2)4", "note": "3d5/2 of surface Ru bonded to 6 Al and 4 Ru, and to N of the species; its sort is unchecked against measurements", "r²SCAN": 0.34, "RPBE": 0.31, "PBEsol": 0.32}], "agreement": {"margin": 0.1, "all methods": {"on_each_member's_sign": {"agree": 5, "disagree": 0, "too_close_to_tell": 1}, "on_each_pair's_order": {"agree": 11, "disagree": 0, "too_close_to_tell": 4}}, "RPBE against r²SCAN": {"on_each_member's_sign": {"agree": 5, "disagree": 0, "too_close_to_tell": 1}, "on_each_pair's_order": {"agree": 13, "disagree": 0, "too_close_to_tell": 2}, "mean_difference": -0.015, "mean_absolute_difference_as_percent_of_the_mean_size": 4.9, "mean_absolute_difference_in_changes_between_members_as_percent_of_their_mean_size": 6.0}, "PBEsol against r²SCAN": {"on_each_member's_sign": {"agree": 5, "disagree": 0, "too_close_to_tell": 1}, "on_each_pair's_order": {"agree": 11, "disagree": 0, "too_close_to_tell": 4}, "mean_difference": -0.0117, "mean_absolute_difference_as_percent_of_the_mean_size": 6.0, "mean_absolute_difference_in_changes_between_members_as_percent_of_their_mean_size": 12.3}}}, {"quantity": "C 1s binding energy from the Fermi level, in eV", "methods_and_checks": ["Plane-wave PAW DFT in VASP 6.6.1, as the difference of total energies with and without a core hole, corrected on a surface for the hole's periodic images. Each functional takes the same structure, which r²SCAN+rVV10 in our DFT code relaxed, mostly from a learned potential's proposal. Each element's binding energies are tied to one measured line, so the functionals' agreement on their size shows little, and it's their changes between members that test them. The runs have a frozen core, and on our test molecules r²SCAN's 2p shifts of Al, Si, P and S were on average 6 to 7% larger than all-electron PySCF's, by up to 0.6 eV, and some metals' were off by as large a share or more. A small shift whose initial- and final-state parts nearly cancel can be off by a larger one. A member with unlike atoms of an element gives the sort that its note names. Unless the quantity names an element, that atom can be of another element from one member to the next, as the one that binds comes first. Outside metals each face has its own zero, its vacuum level, so a change of binding energy between faces includes that of their potentials, and spectra wouldn't show it as it stands. Members can differ in their site and coverage, and their own records have the known errors."], "members": [{"member": "Ti(OMe)4", "note": "1s of C in Ti(OMe)4, bonded to 3 H and O; the mean of 3 at 285.92 and 1 at 285.86 in r²SCAN; its sort is unchecked against measurements", "r²SCAN": 285.91, "RPBE": 285.85, "PBEsol": 285.79}, {"member": "Ti(NMe2)4", "note": "1s of C in Ti(NMe2)4, bonded to 3 H and N; the mean of 6 at 285.42 and 2 at 285.46 in r²SCAN; its sort is unchecked against measurements", "r²SCAN": 285.43, "RPBE": 285.4, "PBEsol": 285.37}], "agreement": {"margin": 0.1, "all methods": {"on_each_member's_sign": {"agree": 2, "disagree": 0}, "on_each_pair's_order": {"agree": 1, "disagree": 0}}, "RPBE against r²SCAN": {"on_each_member's_sign": {"agree": 2, "disagree": 0}, "on_each_pair's_order": {"agree": 1, "disagree": 0}, "mean_difference": -0.045, "mean_absolute_difference_as_percent_of_the_mean_size": 0.0, "mean_absolute_difference_in_changes_between_members_as_percent_of_their_mean_size": 6.2}, "PBEsol against r²SCAN": {"on_each_member's_sign": {"agree": 2, "disagree": 0}, "on_each_pair's_order": {"agree": 1, "disagree": 0}, "mean_difference": -0.09, "mean_absolute_difference_as_percent_of_the_mean_size": 0.0, "mean_absolute_difference_in_changes_between_members_as_percent_of_their_mean_size": 12.5}}}]}